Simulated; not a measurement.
{"formula": "In6Se7", "space_group": "P2_1/m", "property": "Seebeck coefficient against doping and temperature", "of": {"carriers": "electrons"}, "method": {"name": "Boltzmann equation at a constant relaxation time, on HSE06's bands with spin–orbit coupling, as our own script fitted them to its levels and r²SCAN's", "program": "The DFT code and BoltzTraP2 26.3.1", "known_error": "In our tests on five undoped semimetals at 300 K, it had the wrong sign in two, and missed the measured coefficients by 8 to 79 μV/K, while it gave another, Fe₂VAl, a false gap of about 1 eV. In later tests with the DFT code on ScAs and WSi₂, whose bands overlap by over 1 eV, it had the right signs, and missed their small coefficients by up to 7 μV/K. In our tests on 16 doped crystals with gaps under 1 eV in r²SCAN, it missed 66 measured coefficients by 20 μV/K in the median, and nine in ten by under 70. Our checks add no k-points between the lines that a note describes, so a value can occasionally be off by several times what they show, above all where many bands cross near an edge, as in a supercell."}, "notes": ["The undoped values hang on the gap, and the coefficient above all on the assumption that electrons and holes have the same relaxation time. At 300 K they hold only for a perfect crystal, since a real one's defects can outnumber so few carriers.", "Each mass is that of one parabolic band with as many electrons and the same conductivity or Seebeck coefficient. Those are of the electrons alone, and count the undoped crystal's own among them.", "The values without an axis are for grains of all orientations side by side. In so low a symmetry the axes are the conductivity's principal ones, which are found anew at each doping and temperature.", "While one sign of carrier conducts, the coefficient depends on how the relaxation time changes with energy, and not on its length. The second set of values has scattering in proportion to the density of states, which in doped crystals missed measurements by more, nearly always falling short, and sometimes had the wrong sign.", "Doping only moves the Fermi level in the static crystal's bands, which is crude at 10²¹ per cm³. Phonon drag and polarons are left out, and whether the crystal can be so doped or so heated isn't calculated."], "caution": "Some of these results are doubtful; see the notes after them.", "structure": {"cell": {"a": 9.465, "b": 4.065, "c": 17.705, "beta": 100.79}, "sites": [["In", "2e", 0.0172, 0.25, 0.1048], ["In", "2e", 0.0679, 0.25, 0.6253], ["In", "2e", 0.328, 0.25, 0.967], ["In", "2e", 0.4709, 0.25, 0.7725], ["In", "2e", 0.6471, 0.25, 0.4529], ["In", "2e", 0.8187, 0.25, 0.6873], ["Se", "2e", 0.1218, 0.25, 0.8412], ["Se", "2e", 0.1637, 0.25, 0.4938], ["Se", "2e", 0.2429, 0.25, 0.2262], ["Se", "2e", 0.5307, 0.25, 0.0933], ["Se", "2e", 0.5559, 0.25, 0.5926], ["Se", "2e", 0.7539, 0.25, 0.3192], ["Se", "2e", 0.8303, 0.25, 0.9674]], "relaxed_in": "r²SCAN+rVV10", "starting_structure": "a calculated one from the Materials Project"}, "values": {"net_doping_per_cm3": [1e+18, 1e+19, 1e+20, 1e+21], "seebeck_coefficient_microvolt_per_K": {"300 K": [-332, -154, -77, -24], "600 K": [-240, -265, -142, -47], "900 K": [-110, -252, -193, -65]}, "seebeck_coefficient_with_scattering_by_density_of_states_microvolt_per_K": {"300 K": [-281, -105, 12, -12], "600 K": [-220, -172, -30, -19], "900 K": [-93, -163, -74, -26]}, "seebeck_coefficient_by_axis_microvolt_per_K": {"best conducting": {"300 K": [-336, -157, -73, -31], "600 K": [-266, -266, -140, -59], "900 K": [-124, -260, -196, -82]}, "second": {"300 K": [-325, -147, -72, -26], "600 K": [-207, -252, -130, -48], "900 K": [-18, -223, -176, -63]}, "third": {"300 K": [-339, -160, -91, -7], "600 K": [-243, -282, -161, -21], "900 K": [-228, -275, -208, -35]}}, "conductivity_over_relaxation_time_1e18_per_ohm_m_s": {"300 K": [0.099, 0.95, 7.3, 48], "600 K": [0.16, 0.84, 6.9, 47], "900 K": [0.64, 0.97, 6.4, 45]}, "conductivity_over_relaxation_time_by_axis_1e18_per_ohm_m_s": {"best conducting": {"300 K": [0.12, 1.2, 9.4, 64], "600 K": [0.19, 1.1, 8.7, 63], "900 K": [0.78, 1.2, 8.1, 62]}, "second": {"300 K": [0.11, 1.1, 7.2, 48], "600 K": [0.17, 0.88, 6.6, 45], "900 K": [0.7, 0.95, 5.9, 42]}, "third": {"300 K": [0.061, 0.6, 5.4, 34], "600 K": [0.11, 0.58, 5.4, 32], "900 K": [0.45, 0.75, 5.2, 30]}}, "undoped_seebeck_coefficient_microvolt_per_K": {"300 K": -68, "600 K": -65, "900 K": -81}, "undoped_seebeck_coefficient_with_scattering_by_density_of_states_microvolt_per_K": {"300 K": -183, "600 K": -112, "900 K": -77}, "undoped_seebeck_coefficient_by_axis_microvolt_per_K": {"best conducting": {"300 K": 78, "600 K": -106, "900 K": -95}, "second": {"300 K": -158, "600 K": 43, "900 K": 14}, "third": {"300 K": -170, "600 K": -176, "900 K": -213}}, "undoped_conductivity_over_relaxation_time_1e18_per_ohm_m_s": {"300 K": 0.0024, "600 K": 0.13, "900 K": 0.63}, "undoped_conductivity_over_relaxation_time_by_axis_1e18_per_ohm_m_s": {"best conducting": {"300 K": 0.0028, "600 K": 0.15, "900 K": 0.76}, "second": {"300 K": 0.0026, "600 K": 0.14, "900 K": 0.7}, "third": {"300 K": 0.0017, "600 K": 0.086, "900 K": 0.43}}, "undoped_carriers_of_each_sign_per_cm3": {"300 K": 1.3e+16, "600 K": 8.4e+17, "900 K": 5.1e+18}, "fermi_level_above_the_conduction_band_bottom_eV": {"300 K": [-0.03, 0.05, 0.2, 0.49], "600 K": [-0.11, 0.0, 0.17, 0.48], "900 K": [-0.13, -0.07, 0.13, 0.47]}, "conductivity_mass_in_electron_masses": {"300 K": [0.28, 0.3, 0.38, 0.58], "600 K": [0.33, 0.34, 0.41, 0.6], "900 K": [0.39, 0.4, 0.44, 0.63]}, "seebeck_mass_in_electron_masses": {"300 K": [0.28, 0.29, 0.58, 0.8], "600 K": [0.38, 0.4, 0.61, 0.79], "900 K": [0.52, 0.53, 0.66, 0.74]}, "highest_power_factor_over_relaxation_time_1e10_W_per_m_K2_s": {"300 K": 5.4, "600 K": 17, "900 K": 30}, "doping_at_that_power_factor_per_cm3": {"300 K": 3e+20, "600 K": 3e+20, "900 K": 3e+20}, "seebeck_coefficient_at_that_power_factor_microvolt_per_K": {"300 K": -58, "600 K": -99, "900 K": -129}, "with_a_coefficient_of_at_least_100_microvolt_per_K": {"highest_power_factor_over_relaxation_time_1e10_W_per_m_K2_s": {"300 K": 2.4, "600 K": 17}, "doping_at_that_power_factor_per_cm3": {"300 K": 3e+19, "600 K": 3e+20}, "seebeck_coefficient_at_that_power_factor_microvolt_per_K": {"300 K": -101, "600 K": -101}}, "gap_of_these_bands_eV": 0.3}, "ground_state": {"method": "r²SCAN+rVV10", "program": "dft", "energy_above_hull_meV_per_atom": 16, "magnetic_order": "none"}, "notes_on_the_results": {"notes": ["The bands are r²SCAN's, corrected by a fit to HSE06's own levels at 35 k-points. Near the edges the fit misses a point that is left out of it by about 4 meV, on average.", "The bands have a gap of 0.30 eV, against a gap of 0.06 eV in r²SCAN with spin–orbit coupling. HSE06 was made self-consistent on a thin k-mesh, which can widen a narrow gap by about 0.05 eV.", "The sums count the calculated bands' states within 1.2 eV of the band edges, with BoltzTraP2's limit on the Fermi function's argument (fd._FD_XMAX) set to 60. For the second set, our script finds the mean squared velocity at each energy in bins of 0.005 meV, on up to eight randomly shifted k-meshes.", "BoltzTraP2 interpolated the bands from 1,091 k-points that symmetry leaves distinct, and misses further points near the edges by about 1 meV. The crystal's lattice planes lie up to 17.4 Å apart, so each k-point near a band edge was put on a line of 16 across the zone, at right angles to those planes. As a check, the sums were repeated with lines of half as many, and with a Fourier series that is smoother from one line to the next, each time with other random shifts. That changes the given tables of Seebeck coefficients and conductivities by 2% or less, with a coefficient's size taken as at least 86 μV/K and at most 500.", "If the real crystal has a gap, even HSE06 may leave it too narrow or closed, since the structure was relaxed without one, which can move the bonds that set it.", "The undoped crystal's own electrons and holes change the coefficient by 10 μV/K or more up to 10¹⁸ per cm³ at 600 K and up to 10¹⁹ at 900 K, and the second set's often at heavier doping and lower temperature too. Those values hang on the gap, and on giving electrons and holes the same relaxation time.", "The highest power factor is sought among the dopings of 10¹⁷ to 10²¹ per cm³ that give the coefficient the carriers' own sign, and leave the Fermi level within 0.5 eV of the gap. At 300 and 600 K its coefficient is under 100 μV/K in size, so the carriers' own conduction of heat would leave a poor thermoelectric.", "The remaining notes are on the crystal's structure and ground state.", "The ground state's bands, in r²SCAN+rVV10, touch or overlap only slightly, and that functional can close a real gap."]}, "run_times": {"this_property": ["r²SCAN single point (26 atoms, 16 k-points): 12 s on 4 vCPUs (AMD EPYC 9R05).", "r²SCAN single point (26 atoms, 60 k-points): 17 s on 16 vCPUs (AMD EPYC).", "r²SCAN single point with band energies, 3 runs (26 atoms, 36 k-points): from 14 s (bands at 22 k-points) to 46 s (bands at 113 k-points) on 16 vCPUs (AMD EPYC), summing to 83 s.", "r²SCAN+SOC single point with band energies, 8 runs (26 atoms, 30 k-points): from 36 s (bands at 5 k-points) to 99 s (bands at 29 k-points) on 16 vCPUs (AMD EPYC), summing to 9.5 min.", "Gaussian-process model of a hybrid's correction to the bands, 3 runs: 1 s each on 4 vCPUs (Intel Xeon), summing to 3 s.", "HSE06+SOC single point with band energies, 5 runs (26 atoms, 8 k-points, bands at 6 k-points, light settings): 11 to 15 min each on 8 vCPUs (AMD EPYC), summing to 64 min.", "r²SCAN+SOC single point with band energies, 23 runs (26 atoms, 30 k-points): from 87 s to 6.9 min (both of those: bands at 41 k-points) on 16 vCPUs (Intel Xeon), summing to 82 min.", "BoltzTraP2, band interpolation and Boltzmann transport, 3 runs (26 atoms, 8 bands): from 10 s (551 irreducible k-points) to 37 s (1,091 irreducible k-points) on 4 vCPUs (Intel Xeon), summing to 78 s.", "Together these used 34 vCPU-hours."]}}